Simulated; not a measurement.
{"formula": "Mg6MnO8", "space_group": "Fm-3m", "property": "magnetocrystalline anisotropy and orbital moments", "method": {"name": "r²SCAN with spin–orbit coupling, in the projected form, by second variation", "program": "dft", "known_error": "On insulators with first-row d³ or high-spin d⁵ ions in our tests, it missed the measured anisotropy by up to 0.35 meV per magnetic atom. On eight of those in the DFT code, second variation missed by up to 0.13 meV, which was half of that crystal's measured value, and gave the wrong sign for one with a tiny anisotropy. r²SCAN has no unique form for spins that can tilt. On 60 random magnets with small cells, in the DFT code but with older PAW data and coarser k-meshes, the spin–orbit part in its multicollinear form, which we trust less, differed from the projected form's by a median of 21%, and had the other sign for 6. In the projected form, second variation came within 10% of self-consistent runs for 56 of the 58 of those that had both."}, "notes": ["These values belong to the calculated collinear order, which may well not be the real one, and another order would have others.", "In the calculated order, spins are opposed in half of the Mn–Mn pairs at 5.92 Å and in all at 8.37 Å. The real crystal's pattern can be another.", "Spin–orbit coupling is added to the collinear state by second variation. In r²SCAN the spin moments within atomic spheres are Mn ±2.55 μB. This calculation leaves out the U, so its moments and gap differ from the ground state's. Without spin–orbit coupling, and on a rough k-mesh, the gap is about 3.5 eV.", "The anisotropy is for 0 K, and includes the dipolar energy. We haven't tested the orbital moments against measurements.", "The remaining notes are on the crystal's structure and ground state.", "In our tests on oxides, the gap in r²SCAN with a U missed measured ones by 0.5 eV on average, and was about as often too wide as too narrow.", "r²SCAN+U can choose the wrong magnetic order, or give one to a crystal that really has none."], "caution": "Some of these results are doubtful; see the notes after them.", "structure": {"cell": {"a": 8.367}, "sites": [["Mg", "24d", 0, 0.25, 0.25], ["Mn", "4a", 0, 0, 0], ["O", "8c", 0.25, 0.25, 0.25], ["O", "24e", 0.2287, 0, 0]], "relaxed_in": "r²SCAN+U (U = 1.7 eV on Mn)", "starting_structure": "a calculated one from the Open Quantum Materials Database"}, "values": {"anisotropy_constant_MJ_per_m3": -0.02, "anisotropy_energy_meV_per_magnetic_atom": -0.018, "easy_plane_at_right_angles_to": "[1 1 −1]", "direction_is_clear_of_the_known_error": false, "orbital_moments_μB": {"spins along [1 1 −1]": {"Mn": -0.012}, "spins along [1 −1 0]": {"Mn": -0.012}}}, "ground_state": {"method": "r²SCAN+U", "program": "dft", "energy_above_hull_meV_per_atom": 0, "magnetic_order": "antiferromagnetic"}, "notes_on_the_results": {"notes": ["The spins come out lying in the plane at right angles to [1 1 −1]. Along [1 1 −1] they cost 0.0181 meV per magnetic atom more, so K = −0.0198 MJ/m³. K is less than semilocal functionals usually miss by in an insulator, so which direction is easier isn't settled. The order has less symmetry than the crystal, and this is for the domain whose spins are reversed by the shortest step along [110] and kept by that along [011].", "In meV per magnetic atom, the energy along [1 −1 0] less that along [1 1 −1] is made of −0.0002 from spin–orbit coupling in second variation and −0.0179 from the dipolar fields between the atoms (without a sample's shape). Half the change in each element's spin–orbit energy is Mg +0.0000, Mn −0.0002, O +0.0000. That splits what two elements cause together equally between them, and would add up to the first part if second order were exact.", "Orbital moments are means over a site's atoms, projected on orthogonalised (Löwdin) atomic orbitals, in second variation, and positive where parallel to the atom's spin.", "The dipolar part is summed over the spin density of the run without spin–orbit coupling. It leaves out each atom's field on itself, taking an atom to be all the points that lie nearest to it.", "In its projected form, r²SCAN sees the spin density only along the direction that is being tested, so a tilt of the spins away from that direction has no exchange field.", "The finest k-mesh has 256 points, with a smearing of 0.05 eV. The directions are compared by their free energies at that smearing. The PAW data and the cutoff, of 594 eV, are the defaults of the DFT code."]}, "run_times": {"this_property": ["r²SCAN single point (30 atoms, 32 k-points, spin-polarised): 15 s on 4 vCPUs (Intel Xeon).", "NumPy and SciPy, dipolar sum over the spin density: 20 s on 4 vCPUs (Intel Xeon).", "r²SCAN single point with force-theorem magnetic anisotropy, continued from the converged state, 2 runs (30 atoms, 32 k-points, spin-polarised): 77 s and 2.3 min (256-point k-mesh for the non-self-consistent bands) on 4 vCPUs (Intel Xeon).", "Together these used 17 vCPU-minutes."]}}